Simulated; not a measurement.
{"formula": "Cr3PdB3", "space_group": "Cmcm", "property": "relaxed structure and formation energy", "method": {"name": "r²SCAN", "program": "dft", "known_error": "On magnetic metals in our tests, it missed measured formation enthalpies by 0.08 eV per atom and volumes by 2% on average. Its competing phases and elements may have used any of our builds. Put on one zero, their energies agreed within 0.13 meV per atom in nine of ten, but about one magnetic run in fifty ended in another state."}, "notes": ["The hull is built from a list of measured and predicted phases of these elements, in the same method. Most of those were relaxed by a learned potential and then loosely by DFT, which in a few left the potential's cell as it was.", "In our tests the cohesive energies of 22 transition metals missed by 0.4 eV per atom on average, and a compound carries its elements' errors in proportion.", "The states at the Fermi level are averaged over about 0.1 eV.", "A label such as Cr1 counts that element's sites, in the structure's order.", "Our list of phases has no other structure of this formula, so none was compared.", "r²SCAN puts the magnetic metals Cr, Fe and Co too low in energy beside many of their compounds, so one that has been made can seem unstable, most of all where that element is among its competing phases. In our tests, the formation energies of CoSb, Co₂P, Zr₂Co, HfCo₂, FeGe, FeSi and Cr₃Si lay about 0.1 to 0.2 eV per atom above measured ones, but those of Pt's alloys with Cr or Fe (CrPt₃, FePt, FePt₃ and Fe₃Pt) lay about as far below.", "r²SCAN can give a metal moments that are too large, or that the real one lacks, and can choose the wrong order."], "values": {"formation_energy_eV_per_atom": -0.194, "energy_above_hull_meV_per_atom": 191, "cohesive_energy_eV_per_atom": 4.93, "band_gap_eV": 0.0, "states_at_fermi_level_per_eV_per_atom": 0.35, "unenhanced_sommerfeld_coefficient_mJ_per_K2_per_mol_of_atoms": 0.82, "density_g_per_cm3": 6.96, "volume_Å3_per_atom": 10.05, "magnetic_order": "antiferromagnetic", "kind_of_order_is_decided_in_this_method": true, "net_moment_μB_per_formula_unit": 0.0, "dimensions_of_bonding": 3, "is_polar": false, "nearest_neighbours_Å": {"B–B": 1.74, "Pd–B": 2.18, "Cr–B": 2.22}, "neighbours": {"Cr1": "7 B (4 at 2.27, 2 at 2.35 and 1 at 2.36 Å), 2 Pd at 2.70 Å and 6 Cr (2 at 2.74 and 4 at 2.75 Å)", "Cr2": "6 B at 2.22 to 2.71 Å, 3 Pd (2 at 2.67 and 1 at 2.71 Å) and 4 Cr (1 at 2.74, 2 at 2.75 and 1 at 2.83 Å)", "Pd": "4 B at 2.18 Å and 8 Cr (4 at 2.67, 2 at 2.70 and 2 at 2.71 Å)", "B1": "2 B at 1.74 Å (112° apart) and 7 Cr (4 at 2.22, 2 at 2.35 and 1 at 2.36 Å)", "B2": "1 B at 1.74 Å, 2 Pd at 2.18 Å and 6 Cr at 2.25 to 2.71 Å"}, "shortest_distances_of_other_pairs_Å": {"Pd–Pd": 3.18}, "lowest_mixture_of_other_formulas": [{"formula": "CrB", "space_group": "I4_1/amd", "share_of_atoms": 0.816, "formation_energy_eV_per_atom": -0.424, "structure_is_from": "the Materials Project"}, {"formula": "Pd4B", "space_group": "C2/c", "share_of_atoms": 0.102, "formation_energy_eV_per_atom": -0.246, "structure_is_from": "Alexandria"}, {"formula": "CrPd3", "space_group": "Pm-3m", "share_of_atoms": 0.082, "formation_energy_eV_per_atom": -0.161, "structure_is_from": "the Materials Project"}], "energy_above_that_mixture_meV_per_atom": 191}, "structure": {"cell": {"a": 3.176, "b": 8.191, "c": 10.811}, "sites": [["Cr", "4c", 0, 0.0037, 0.25], ["Cr", "8f", 0, 0.2906, 0.1189], ["Pd", "4a", 0, 0, 0], ["B", "4c", 0, 0.7155, 0.25], ["B", "8f", 0, 0.4038, 0.6168]], "relaxed_in": "r²SCAN", "before_relaxation": {"source": "a guess, made by putting other elements into a known structure and scaling its cell", "space_group": "Cmcm", "cell": {"a": 3.065, "b": 8.07, "c": 10.307}, "sites": [["Cr", "4c", 0, 0.002, 0.25], ["Cr", "8f", 0, 0.2881, 0.1081], ["Pd", "4a", 0, 0, 0], ["B", "4c", 0, 0.7089, 0.25], ["B", "8f", 0, 0.412, 0.6038]]}}, "notes_on_the_results": {"notes": ["DFT reaches this structure both by itself and after a learned potential has taken the relaxation's first steps. No distortion of lower symmetry was looked for, except any that an order of spins or orbitals brings, so the crystal may be unstable against one.", "The formation energy is relative to antiferromagnetic bcc Cr, fcc Pd (ferromagnetic in r²SCAN, unlike the real metal; the moments lower that metal by about 10 meV per Pd atom) and α-rhombohedral B."]}, "run_times": {"relaxation_and_ground_state": ["The learned potential PET-OMat, first guess at the structure, which DFT may not use (14 atoms): 7 s on 4 vCPUs (AMD EPYC).", "r²SCAN single point, 2 runs (14 atoms, spin-polarised): 55 s (96 k-points) and 61 s (80 k-points) on 4 vCPUs (AMD EPYC).", "r²SCAN relaxation, 8 runs: from 7 s (14 atoms, 288 k-points, 2 steps) to 90 s (28 atoms, 144 k-points, spin-polarised, 9 steps) on 16 vCPUs (AMD EPYC), summing to 3.9 min.", "r²SCAN single point (14 atoms, 300 k-points, light settings): 13 s on 4 vCPUs (AMD EPYC).", "r²SCAN single point, 29 runs (spin-polarised): from 9 s (14 atoms, 300 k-points, light settings) to 55 s (28 atoms, 160 k-points, light settings) on 16 vCPUs (AMD EPYC), summing to 9.3 min.", "r²SCAN single point with band energies (14 atoms, 648 k-points, bands at 269 k-points, spin-polarised): 51 s on 16 vCPUs (AMD EPYC).", "Together these used 3.9 vCPU-hours."]}}